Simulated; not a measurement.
{"formula": "La2AgAl4Si3", "space_group": "P-4m2", "property": "electric field gradients and quadrupole couplings", "method": {"name": "r²SCAN", "program": "dft", "known_error": "In our tests on 74 crystals, 83 quadrupole couplings of various elements lay typically 10% from the measured ones, and within 25% four times in five, though small ones can be far off."}, "notes": ["The gradients are for atoms at rest. Vzz is the tensor's principal value of largest size. A coupling is the size of eQVzz/h, for the isotope's tabulated quadrupole moment Q (Stone, IAEA, INDC(NDS)-0833, 2021). A site's number counts its element's sites in the structure's order."], "caution": "Some of these results are doubtful; see the notes after them.", "structure": {"cell": {"a": 4.271, "c": 10.898}, "sites": [["La", "2g", 0, 0.5, 0.2486], ["Ag", "1a", 0, 0, 0], ["Al", "1c", 0.5, 0.5, 0.5], ["Al", "1d", 0, 0, 0.5], ["Al", "2g", 0, 0.5, 0.868], ["Si", "1b", 0.5, 0.5, 0], ["Si", "2g", 0, 0.5, 0.6341]], "relaxed_in": "r²SCAN", "starting_structure": "a calculated one from the Alexandria database"}, "values": {"sites": {"La": {"Vzz_1e21_V_per_m2": -3.65, "asymmetry": 0.23, "isotope": "139La", "quadrupole_coupling_size_MHz": 18.2, "highest_NQR_line_MHz": 3.88}, "Ag": {"Vzz_1e21_V_per_m2": -8.91, "asymmetry": 0.0}, "Al1": {"Vzz_1e21_V_per_m2": -1.02, "asymmetry": 0.0, "Vzz_axis": "along c", "isotope": "27Al", "quadrupole_coupling_size_MHz": 3.62, "highest_NQR_line_MHz": 1.09}, "Al2": {"Vzz_1e21_V_per_m2": -0.89, "asymmetry": 0.0, "Vzz_axis": "along c", "isotope": "27Al", "quadrupole_coupling_size_MHz": 3.16, "highest_NQR_line_MHz": 0.948}, "Al3": {"Vzz_1e21_V_per_m2": -1.48, "asymmetry": 0.09, "Vzz_axis": "at right angles to c", "isotope": "27Al", "quadrupole_coupling_size_MHz": 5.24, "highest_NQR_line_MHz": 1.57}, "Si1": {"Vzz_1e21_V_per_m2": -2.02, "asymmetry": 0.0}, "Si2": {"Vzz_1e21_V_per_m2": 1.12, "asymmetry": 0.05}}}, "ground_state": {"method": "r²SCAN", "program": "dft", "energy_above_hull_meV_per_atom": 113, "magnetic_order": "none"}, "notes_on_the_results": {"notes": ["By Löwdin's projections, Al1's p orbital along the axis of Vzz holds 0.72 electrons, and the two across it 0.63 each on average; Al2's p orbital along the axis of Vzz holds 0.71 electrons, and the two across it 0.64 each on average; Al3's p orbital along the axis of Vzz holds 0.91 electrons, and the two across it 0.70 each on average. These counts move charge from anions to cations, so they compare only between sites with like neighbours, and to about 0.03 electron. In our tests such counts followed large changes of a gradient, but not always those of about 10%.", "At La, Ag, Si1 and Si2, a coarser mesh of k-points may change the gradient by up to a quarter, or by 0.04 × 10²¹ V/m² where it is small."]}, "run_times": {"this_property": ["r²SCAN single point with electric field gradients, 2 runs (10 atoms): 13 s (968 k-points) and 20 s (1,960 k-points) on 16 vCPUs (Intel Xeon).", "r²SCAN single point (10 atoms, 432 k-points): 28 s on 4 vCPUs (Intel Xeon).", "Together these used 11 vCPU-minutes."]}}